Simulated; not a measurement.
{"formula": "C16H12ClNOS", "space_group": "P-1", "property": "Bader charges", "method": {"name": "r²SCAN+rVV10, with Bader's analysis of the density", "program": "our DFT code", "known_error": "In our tests on over 100 crystals, our DFT code's and VASP's mean charges of an element differed by 0.01 e in the median, and by about 0.3 e at most, in perchlorates, where our DFT code's match a calculation with all the electrons."}, "notes": ["Sites are numbered by element in the order of the structure's list, and are given only where an element's atoms differ by 0.05 e or more.", "A Bader charge is not an oxidation state: in a salt it's usually smaller, and in an alloy it also counts how the atoms share the space.", "Our own script averages the atoms' charges, and gives any maximum of the density on a bond between two like atoms of a non-metal or metalloid to those atoms.", "The remaining notes are on the crystal's structure and ground state.", "In a crystal of molecules, the gap in r²SCAN+rVV10 was typically 35 to 45% narrower than by G₀W₀ in our tests."], "values": {"mean_charges_e": {"C": 0.09, "H": 0.1, "O": -1.23, "N": -1.33, "S": 0.16, "Cl": -0.27}, "charges_of_unlike_sites_e": {"C1": -0.02, "C2": 0.4, "C3": -0.03, "C4": -0.01, "C5": -0.02, "C6": -0.14, "C7": -0.03, "C8": -0.03, "C9": 1.47, "C10": -0.02, "C11": -0.01, "C12": 0.0, "C13": 0.02, "C14": 0.02, "C15": -0.19, "C16": 0.05, "H1": 0.5, "H2": 0.06, "H3": 0.05, "H4": 0.06, "H5": 0.07, "H6": 0.06, "H7": 0.07, "H8": 0.06, "H9": 0.09, "H10": 0.04, "H11": 0.06, "H12": 0.09}, "mean_basin_volumes_Å3": {"C": 10.5, "H": 6.1, "O": 16.7, "N": 14.1, "S": 25.0, "Cl": 30.7}}, "structure": {"cell": {"a": 8.363, "b": 8.32, "c": 9.99, "alpha": 102.09, "beta": 95.08, "gamma": 90.2}, "sites": [["C", "2i", 0.0471, 0.1875, 0.4317], ["C", "2i", 0.0434, 0.6439, 0.3152], ["C", "2i", 0.1012, 0.2728, 0.677], ["C", "2i", 0.0969, 0.7299, 0.5614], ["C", "2i", 0.146, 0.1889, 0.5513], ["C", "2i", 0.142, 0.6445, 0.4354], ["C", "2i", 0.2019, 0.9866, 0.9154], ["C", "2i", 0.193, 0.1313, 0.0132], ["C", "2i", 0.2129, 0.5666, 0.1194], ["C", "2i", 0.2935, 0.8587, 0.947], ["C", "2i", 0.2794, 0.1493, 0.1409], ["C", "2i", 0.3669, 0.6372, 0.1932], ["C", "2i", 0.3777, 0.8706, 0.076], ["C", "2i", 0.3696, 0.0192, 0.1706], ["C", "2i", 0.4232, 0.6182, 0.319], ["C", "2i", 0.4664, 0.7252, 0.1104], ["H", "2i", 0.0212, 0.4804, 0.8826], ["H", "2i", 0.0822, 0.1219, 0.3336], ["H", "2i", 0.1377, 0.9743, 0.8146], ["H", "2i", 0.1209, 0.2318, -0.0094], ["H", "2i", 0.177, 0.2755, 0.7713], ["H", "2i", 0.1761, 0.7296, 0.6532], ["H", "2i", 0.2575, 0.1229, 0.5466], ["H", "2i", 0.3011, 0.7448, 0.8719], ["H", "2i", 0.2765, 0.2622, 0.2179], ["H", "2i", 0.4194, 0.2352, 0.8305], ["H", "2i", 0.4915, 0.6418, 0.0152], ["H", "2i", 0.4544, 0.3423, 0.6421], ["O", "2i", 0.207, 0.5146, 0.9932], ["N", "2i", 0.0791, 0.5561, 0.1852], ["S", "2i", 0.3206, 0.5309, 0.4328], ["Cl", "2i", 0.4776, 0.0479, 0.332]], "relaxed_in": "r²SCAN+rVV10", "starting_structure": "a measured one from the Crystallography Open Database"}, "ground_state": {"method": "r²SCAN+rVV10", "program": "our DFT code", "energy_above_hull_meV_per_atom": 241, "magnetic_order": "none"}, "notes_on_the_results": {"notes": ["The basins leave out 3% of the cell, where the density is under 0.001 electrons per bohr³.", "The remaining notes are on the crystal's structure and ground state.", "Its volume ends 7% smaller than in the measured structure from which it began. The calculation leaves out thermal and zero-point expansion."]}, "run_times": {"this_property": ["Our DFT code, r²SCAN+rVV10 single point with Bader charges (64 atoms, 72 k-points): 35 s on 16 vCPUs (AMD EPYC)."]}}